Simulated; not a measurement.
{"formula": "LiBBr4", "space_group": "P-42c", "property": "band gap", "method": {"name": "HSE06, without phonons or spin–orbit coupling, but for the values that name the coupling", "program": "dft"}, "structure": {"cell": {"a": 5.854, "c": 9.522}, "sites": [["Li", "2e", 0, 0, 0], ["B", "2b", 0.5, 0, 0.25], ["Br", "8n", 0.2107, 0.3056, 0.6306]], "relaxed_in": "r²SCAN+rVV10", "starting_structure": "a calculated one, made by putting other elements into a structure from the Materials Project or the Crystallography Open Database and relaxing it with the learned potential PET-OMat"}, "values": {"band_gap_eV": 5.86, "gap_type": "indirect", "valence_top_at": "M", "conduction_bottom_at": "Γ", "least_direct_gap_eV": 6.1, "least_direct_gap_at": "Γ", "band_gap_with_spin_orbit_eV": 5.83}, "ground_state": {"method": "r²SCAN+rVV10", "program": "dft", "energy_above_hull_meV_per_atom": 32, "band_gap_eV": 4.97, "magnetic_order": "none"}, "notes_on_the_results": {"notes": ["The gap with spin–orbit coupling is HSE06's, less the 0.03 eV that the coupling takes from the gap in r²SCAN on this structure."], "on_the_method": {"known_error": "In our tests on ten ionic halides to which it gave 4 to 6 eV, HSE06 was 1.1 to 2.6 eV narrower than the measured band gap."}}, "run_times": {"this_property": ["HSE06 single point with band energies (12 atoms, 18 k-points, bands at 4 k-points): 5 s on 16 vCPUs (AMD EPYC).", "r²SCAN single point, 2 runs (12 atoms): 10 s (36 k-points) and 21 s (128 k-points) on 4 vCPUs (Intel Xeon).", "r²SCAN single point with band energies, 2 runs (12 atoms, 36 k-points): 14 s (bands at 13 k-points) and 25 s (bands at 42 k-points) on 4 vCPUs (Intel Xeon).", "r²SCAN+SOC single point with band energies (12 atoms, 36 k-points, with a search for the band edges over many further k-points): 47 s on 16 vCPUs (Intel Xeon).", "Together these used 19 vCPU-minutes.", "Of these, the runs added for a study of the band edges with spin–orbit coupling (methods run: r²SCAN, r²SCAN+SOC) used 17 vCPU-minutes.", "A calculation may also rest on runs that weren't added for it."]}}